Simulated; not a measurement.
{"formula": "Sc2Cu4Zn5", "space_group": "Fmmm", "property": "electric field gradients and quadrupole couplings", "method": {"name": "r²SCAN", "program": "dft", "known_error": "In our tests on 74 crystals, 83 quadrupole couplings of various elements lay typically 10% from the measured ones, and within 25% four times in five, though small ones can be far off."}, "notes": ["The gradients are for atoms at rest. Vzz is the tensor's principal value of largest size. A coupling is the size of eQVzz/h, for the isotope's tabulated quadrupole moment Q (Stone, IAEA, INDC(NDS)-0833, 2021). A site's number counts its element's sites in the structure's order."], "caution": "Some of these results are doubtful; see the notes after them.", "values": {"sites": {"Sc": {"Vzz_1e21_V_per_m2": 4.23, "asymmetry": 0.02, "isotope": "45Sc", "quadrupole_coupling_size_MHz": 22.5, "highest_NQR_line_MHz": 4.82}, "Cu": {"Vzz_1e21_V_per_m2": -1.67, "asymmetry": 0.02, "Vzz_axis": "towards a neighbouring Zn", "isotope": "63Cu", "quadrupole_coupling_size_MHz": 8.88, "highest_NQR_line_MHz": 4.44}, "Zn1": {"Vzz_1e21_V_per_m2": 4.07, "asymmetry": 0.63, "isotope": "67Zn", "quadrupole_coupling_size_MHz": 12.0, "highest_NQR_line_MHz": 3.37}, "Zn2": {"Vzz_1e21_V_per_m2": 3.02, "asymmetry": 0.0, "isotope": "67Zn", "quadrupole_coupling_size_MHz": 8.92, "highest_NQR_line_MHz": 2.67}, "Zn3": {"Vzz_1e21_V_per_m2": 8.07, "asymmetry": 0.65, "isotope": "67Zn", "quadrupole_coupling_size_MHz": 23.8, "highest_NQR_line_MHz": 6.67}}}, "structure": {"cell": {"a": 5.013, "b": 8.299, "c": 16.14}, "sites": [["Sc", "8i", 0, 0, 0.3758], ["Cu", "16m", 0, 0.1589, 0.1294], ["Zn", "4a", 0, 0, 0], ["Zn", "8e", 0.25, 0.25, 0], ["Zn", "8f", 0.25, 0.25, 0.25]], "relaxed_in": "r²SCAN", "starting_structure": "a calculated one from the Alexandria database"}, "ground_state": {"method": "r²SCAN", "program": "dft", "energy_above_hull_meV_per_atom": 66, "magnetic_order": "none"}, "notes_on_the_results": {"notes": ["Among the atoms of Cu, Vzz lies along 2 different directions.", "By Löwdin's projections, Cu's d orbitals hold 9.76 electrons, and dxy + dx²−y² − (dxz + dyz)/2 − dz² is +0.01, with z along the axis of Vzz. These counts move charge from anions to cations, so they compare only between sites with like neighbours, and to about 0.03 electron. A positive imbalance makes Vzz more positive, but uneven p orbitals, which aren't counted, often outweigh it.", "At Sc, Zn1, Zn2 and Zn3, a coarser mesh of k-points may change the gradient by up to a quarter, or by 0.04 × 10²¹ V/m² where it is small."]}, "run_times": {"this_property": ["r²SCAN single point with electric field gradients, 2 runs (11 atoms): 10 s (600 k-points) and 19 s (1,200 k-points) on 16 vCPUs (AMD EPYC).", "r²SCAN single point (11 atoms, 600 k-points): 18 s on 16 vCPUs (Intel Xeon).", "Together these used 13 vCPU-minutes."]}}